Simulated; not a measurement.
{"formula": "Zr8Ag", "space_group": "I4/mmm", "property": "relaxed structure and formation energy", "method": {"name": "r²SCAN", "program": "dft", "known_error": "On alloys and other crystals with few anions or none in our tests, it missed measured formation enthalpies by 0.05 eV per atom and volumes by 1.5% on average. Its competing phases and elements may have used any of our builds. Put on one zero, their energies agreed within 0.13 meV per atom in nine of ten, but about one magnetic run in fifty ended in another state."}, "notes": ["A learned potential took the relaxation's first steps, and DFT finished it. No distortion of lower symmetry was looked for, except any that an order of spins or orbitals brings, so the crystal may be unstable against one.", "The hull is built from a list of measured and predicted phases of these elements, in the same method. Most of those were relaxed by a learned potential and then loosely by DFT, which in a few left the potential's cell as it was.", "In our tests the cohesive energies of 22 transition metals missed by 0.4 eV per atom on average, and a compound carries its elements' errors in proportion.", "The states at the Fermi level are averaged over about 0.1 eV.", "A label such as Zr1 counts that element's sites, in the structure's order.", "The formation energy is relative to ω-Zr (lower in r²SCAN than its usual form) and fcc Ag.", "Our list of phases has no other structure of this formula, so none was compared."], "caution": "Some of these results are doubtful; see the notes after them.", "structure": {"cell": {"a": 11.021, "c": 3.311}, "sites": [["Zr", "8h", 0.3359, 0.3359, 0], ["Zr", "8i", 0.3337, 0, 0], ["Ag", "2a", 0, 0, 0]], "relaxed_in": "r²SCAN", "before_relaxation": {"source": "a calculated one from the Alexandria database", "space_group": "I4/mmm", "cell": {"a": 11.125, "c": 3.257}, "sites": [["Zr", "8h", 0.3358, 0.3358, 0], ["Zr", "8i", 0.3314, 0, 0], ["Ag", "2a", 0, 0, 0]]}}, "values": {"formation_energy_eV_per_atom": 0.081, "energy_above_hull_meV_per_atom": 114, "cohesive_energy_eV_per_atom": 5.3, "band_gap_eV": 0.0, "states_at_fermi_level_per_eV_per_atom": 1.55, "unenhanced_sommerfeld_coefficient_mJ_per_K2_per_mol_of_atoms": 3.66, "density_g_per_cm3": 6.92, "volume_Å3_per_atom": 22.34, "magnetic_order": "none", "list_of_orders": [{"order": "spins opposed in all of the Zr2–Zr2 pairs at 3.33 Å (0.4 μB on only half of the Zr)", "energy_meV_per_magnetic_atom": -6.1}, {"order": "no moments", "energy_meV_per_magnetic_atom": 0}], "dimensions_of_bonding": 3, "is_polar": false, "nearest_neighbours_Å": {"Zr–Ag": 3.05, "Zr–Zr": 3.08}, "neighbours": {"Zr1": "2 Ag at 3.05 Å and 12 Zr at 3.08 to 3.70 Å", "Zr2": "13 Zr at 3.08 to 3.70 Å and 1 Ag at 3.68 Å", "Ag": "8 Zr at 3.05 Å and 2 Ag at 3.31 Å"}, "lowest_mixture_of_other_formulas": [{"formula": "Zr", "share_of_atoms": 0.667}, {"formula": "Zr2Ag", "space_group": "I4/mmm", "share_of_atoms": 0.333, "formation_energy_eV_per_atom": -0.097, "structure_is_from": "the Materials Project"}], "energy_above_that_mixture_meV_per_atom": 114}, "notes_on_the_results": {"notes": ["This is the lowest state, but for one that is told of below, found from nine collinear starts. The list's distances and energies, per magnetic atom, are from rougher runs with fewer k-points, on the structure relaxed from parallel spins. With the two compared states relaxed and with the full k-points, none of them keeps its moments. The atoms that count as magnetic here are 1/4 of the Zr.", "In the search of magnetic orders, one start lost its moments as it relaxed, and ended about 14 meV per atom below the ground state that is given, in another structure. So the crystal has a lower form."]}, "run_times": {"relaxation_and_ground_state": ["The learned potential PET-MAD, first guess at the structure, which DFT may not use (9 atoms): 10 s on 4 vCPUs (Intel Xeon).", "r²SCAN single point, 10 runs (9 atoms): from 8 s (192 k-points, light settings) to 55 s (192 k-points, spin-polarised, light settings) on 4 vCPUs (AMD EPYC), summing to 4.3 min.", "r²SCAN single point, 14 runs (spin-polarised, light settings): from 10 s (9 atoms, 192 k-points) to 1.7 min (18 atoms, 96 k-points) on 16 vCPUs (AMD EPYC), summing to 5.8 min.", "r²SCAN relaxation (9 atoms, 192 k-points, 6 steps): 20 s on 4 vCPUs (AMD EPYC).", "r²SCAN relaxation, 7 runs: from 11 s (18 atoms, 96 k-points, 2 steps) to 1.9 min (18 atoms, 96 k-points, spin-polarised, 12 steps) on 16 vCPUs (AMD EPYC), summing to 7.3 min.", "r²SCAN single point with band energies (9 atoms, 375 k-points, bands at 130 k-points): 10 s on 16 vCPUs (AMD EPYC).", "Together these used 3.9 vCPU-hours."]}}